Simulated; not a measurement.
{"formula": "YTi2O5", "space_group": "Pmmn", "property": "orbital make-up of the electronic states", "method": {"name": "r²SCAN+U (U = 1.4 eV on Ti), with Löwdin's projections of the states", "program": "our DFT code", "known_error": "In our tests on eleven compounds of Cr to Ni, VASP's U, which acts on other orbitals than our DFT code's, gave the d states 1 to 9 points more of the valence edge, in one made the lowest empty state another band's, and moved the d states' centre up by up to 0.4 eV and the anion's p down by up to 0.6 in the five where those were compared, while another choice of orbitals often changes a share by 10 to 60% of itself."}, "notes": ["Our DFT code projects the states on free atoms' orbitals, made orthogonal by Löwdin's method, and our own script averages over energy, so counts and shares are approximate.", "A shell's centre is the mean energy of the middle 80% of its filled states, over all its element's atoms, and its marks are the means around their 10% and 90% points. Its count includes its share of the bonds, so a formally empty shell has one too.", "What a shell has below the lowest energy that is counted, as in the 2s bands of N, O and F, is left out, so its count can be short.", "Energies are from the Fermi level, and states are counted down to −12 eV. A shell may have gaps between its marks, so its centre is a mean and needn't be a level. Weight in a distant band can pull a mark far out, and the centre too.", "The U lowers the filled states of the shell that it acts on and raises the empty ones, so these figures depend on its size.", "Densities of states are of both spins, and are converged to about 5%, except beside narrow peaks and in dips. Those at the Fermi level are averaged over about 0.1 eV, so beside a steep edge they take in its tail.", "The rest of the states lies in shells that aren't named, such as most elements' outer s, or in no orbital, as between the atoms. Most metals' empty p shells aren't projected on, so their neighbours' counts and shares take in part of that weight.", "The d shell of Y is wide enough to take in part of the neighbours' states, so its weight in the filled states and at the Fermi level can be too high.", "The remaining notes are on the crystal's structure and ground state.", "r²SCAN+U can choose the wrong magnetic order, or give one to a crystal that really has none.", "A U can give moments to a compound with one d electron that really has none, as it does the metal SrVO₃, and VO₂, whose ions really pair."], "caution": "The crystal's structure or ground state is in some doubt; see the notes after the results.", "values": {"filled_shells": {"Y 4d": {"electrons_per_atom": 1.1, "centre_eV": -6.12, "lower_mark_eV": -7.4, "upper_mark_eV": -4.7}, "Ti 3d": {"electrons_per_atom": 2.1, "centre_eV": -5.24, "lower_mark_eV": -7.4, "upper_mark_eV": -0.3}, "O 2p": {"electrons_per_atom": 4.9, "centre_eV": -5.67, "lower_mark_eV": -7.3, "upper_mark_eV": -4.2}}, "states_at_the_fermi_level_per_eV_per_atom": 0.26, "mean_states_per_eV_per_atom_in_ranges_from_the_fermi_level": {"−1.5 to 0 eV": 0.082, "−0.3 to 0 eV": 0.2, "0 to 0.3 eV": 0.32, "0 to 1.5 eV": 0.32}, "shares_at_the_fermi_level_percent": {"Ti 3d": 87, "O 2p": 11, "Y 4d": 1, "the rest": 1}, "states_at_the_fermi_level_per_eV_per_atom_of_its_element": {"Y 4d": 0.019, "Ti 3d": 0.91, "O 2p": 0.046}}, "structure": {"origin_choice": 2, "cell": {"a": 3.516, "b": 11.726, "c": 4.937}, "sites": [["Y", "2a", 0.25, 0.25, 0.1562], ["Ti", "4e", 0.25, 0.5944, 0.3861], ["O", "2b", 0.25, 0.75, 0.5377], ["O", "4e", 0.25, 0.0794, 0.4361], ["O", "4e", 0.25, 0.6353, 0.0393]], "relaxed_in": "r²SCAN+U (U = 1.4 eV on Ti)", "starting_structure": "a calculated one from the Alexandria database"}, "ground_state": {"method": "r²SCAN+U", "program": "our DFT code", "energy_above_hull_meV_per_atom": 87, "magnetic_order": "ferromagnetic", "kind_of_order_is_decided_in_this_method": false}, "notes_on_the_results": {"notes": ["Within 1.5 eV of the Fermi level the density of states, per eV and atom and averaged over about 0.1 eV, is highest (1.25) at +1.45 eV. Unaveraged, it is under 0.002, as in a gap or a very light band, from about −3.82 to −1.12 eV.", "The remaining notes are on the crystal's structure and ground state.", "The magnetic order is undecided, since the lowest states are too close to rank with confidence.", "The electrons with a U may settle in several states, and this is the lowest that a search found in this cell.", "The crystal comes out as a metal with its U, which suits insulators: a U favours moments, and an order of charges or orbitals that would open a gap can be missed."]}, "run_times": {"this_property": ["Our DFT code, r²SCAN+U single point with density of states (16 atoms, 210 k-points, 1,482-point k-mesh for the density of states, spin-polarised): 52 s on 16 vCPUs (AMD EPYC)."]}}